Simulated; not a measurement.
{"formula": "BaSm2S4", "space_group": "Pnma", "property": "band gap under pressure", "method": {"name": "r²SCAN+rVV10, from cells of slightly less and more volume with the shape and atoms relaxed, at 0 K", "program": "our DFT code", "known_error": "In our tests of r²SCAN on nine mostly stiff crystals without moments, the gap's dE/d ln V was on average 1.0 eV from the measured one and its dE/dP 7 meV per GPa, though a soft crystal's error per GPa can be many times that; none of those tests used our PAW files with 4f in the core."}, "notes": ["With 4f held in the core, the band edges are those of the other electrons, and the real crystal may have a 4f level between them.", "The remaining notes are on the crystal's structure and ground state.", "Sm is calculated as trivalent, with its 4f electrons held in the core, so their moment and levels are left out. Its PAW file is pslibrary's, regenerated with an added f projector that was set by agreement with VASP.", "Sm's empty 4f level may really lie below the conduction band, and narrow the gap.", "The gap in r²SCAN+rVV10 is usually too narrow, unless a real 4f level lies inside it."], "structure": {"cell": {"a": 12.246, "b": 4.12, "c": 14.716}, "sites": [["Ba", "4c", 0.2463, 0.25, 0.1596], ["Sm", "4c", 0.0766, 0.25, 0.3932], ["Sm", "4c", 0.0757, 0.25, 0.8961], ["S", "4c", 0.0778, 0.25, 0.5803], ["S", "4c", 0.2886, 0.25, 0.8278], ["S", "4c", 0.369, 0.25, 0.5211], ["S", "4c", 0.4835, 0.25, 0.2822]], "relaxed_in": "r²SCAN+rVV10", "starting_structure": "a measured one from the Crystallography Open Database"}, "values": {"gap_slope_with_pressure_meV_per_GPa": -58.9, "gap_slope_with_log_volume_eV": 3.03, "least_direct_gap_slope_with_log_volume_eV": 3.03, "hydrostatic_bulk_modulus_GPa": 51.5}, "ground_state": {"method": "r²SCAN+rVV10", "program": "our DFT code", "energy_above_hull_meV_per_atom": 0, "band_gap_eV": 2.01, "magnetic_order_without_4f_moments": "none"}, "notes_on_the_results": {"notes": ["With 2% less and more volume (steps of 0.02 in ln V), and the shape and atoms relaxed, the pressure changes by +0.98 and −1.08 GPa, which is a bulk modulus of 51.5 GPa. Each 1% of volume changes a by 0.61%, b by 0.14% and c by 0.25%.", "The r²SCAN+rVV10 gap changes by −63 meV when squeezed and by +58 meV when stretched, so dE/d ln V is 3.03 eV and dE/dP is −58.9 meV per GPa.", "The gap stays direct, so the least direct gap has nearly the same slope."]}, "run_times": {"this_property": ["Our DFT code, r²SCAN+rVV10 relaxation in a fixed cell, 8 runs (28 atoms, 81 k-points): from 34 s (3 steps) to 54 s (5 steps) on 16 vCPUs (AMD EPYC), summing to 5.5 min.", "Our DFT code, r²SCAN+rVV10 single point with band energies, 3 runs (28 atoms, 12 k-points, bands at 21 k-points): 12 to 19 s each on 16 vCPUs (AMD EPYC), summing to 46 s.", "Together these used 1.7 vCPU-hours."]}}